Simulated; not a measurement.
{"formula": "Ni2CuSn", "space_group": "Fm-3m", "property": "surface energy and work function", "of": {"face": "(1 1 1)", "terminations": ["Cu, with Ni at 0.85 Å beneath it as cut", "Ni, with Sn at 0.85 Å beneath it as cut"]}, "method": {"name": "r²SCAN on a slab", "program": "dft", "known_error": "In our r²SCAN tests, work functions were 0.2 eV too low on average and up to 0.7 (37 faces of 16 crystals), and five elements' mean surface energies within 21% of measurement; compounds' are untested."}, "notes": ["The slab has no spin, so any moment that Ni would take up at the face is left out.", "The surface stress is rough: in our test on one face of a metal, it went from 0.8 to 1.9 N/m with the mesh and the thickness.", "The cut breaks 26.4 Ni–Cu (2.56 Å), 19.8 Cu–Sn (2.96 Å), 19.8 Ni–Ni (2.96 Å) and 13.2 Ni–Sn (2.56 Å) bonds per nm², for the two new faces together.", "The slab's two sides differ, so its energy and stress are their means, and any pair of numbers is in the order of the terminations.", "The slab is bare and stoichiometric. A learned potential (PET-OMat) chose its cut and starting positions, from which r²SCAN relaxed it, with its middle held. A reconstruction may have been missed, and no other thickness was tried.", "The values leave out spin–orbit coupling.", "The remaining notes are on the crystal's structure and ground state.", "A real form can lie above another if it is made at high pressure or temperature. DFT can also misrank two forms, as r²SCAN puts rutile above anatase, and hcp Co above bcc."], "values": {"mean_surface_energy_J_per_m2": 1.67, "work_function_eV": [4.37, 4.49], "mean_tensile_surface_stress_averaged_over_directions_N_per_m": 0.3, "outer_atoms_move_out_from_slab_middle_A": [{"Cu": -0.24}, {"Ni": -0.36}]}, "structure": {"cell": {"a": 5.916}, "sites": [["Ni", "8c", 0.25, 0.25, 0.25], ["Cu", "4a", 0, 0, 0], ["Sn", "4b", 0.5, 0.5, 0.5]], "relaxed_in": "r²SCAN", "starting_structure": "a measured one from the Crystallography Open Database", "slab": {"atoms": 20, "thickness_A": 17.1, "surface_cell": {"a": 4.18, "b": 4.18, "gamma": 120.0}}}, "ground_state": {"method": "r²SCAN", "program": "dft", "energy_above_hull_meV_per_atom": 39, "magnetic_order": "none"}, "notes_on_the_results": {"notes": ["Another cut of this face gives 1.65 J/m².", "The remaining notes are on the crystal's structure and ground state.", "Another structure of this formula, one from Alexandria in space group Pmmn, lies 7 meV per atom below the crystal."]}, "run_times": {"this_property": ["The learned potential PET-OMat, first guess at the structure, which DFT may not use (4 atoms): 7 s on 4 vCPUs (AMD EPYC).", "The learned potential PET-OMat, screening and relaxations of candidate slabs, 3 runs (at most 112 atoms): from 41 s (1 face) to 2.0 min (7 faces) on 16 vCPUs (AMD EPYC), summing to 3.5 min.", "r²SCAN relaxation in a fixed cell, 5 runs (cell with vacuum): from 20 s (20 atoms, 81 k-points, 4 steps) to 61 s (40 atoms, 45 k-points, 5 steps) on 16 vCPUs (AMD EPYC), summing to 3.1 min.", "r²SCAN single point, 6 runs: from 20 s (20 atoms, 169 k-points, cell with vacuum) to 69 s (40 atoms, 91 k-points, cell with vacuum) on 16 vCPUs (AMD EPYC), summing to 4.2 min.", "r²SCAN single point, 4 runs: from 26 s (4 atoms, 3,211 k-points) to 1.8 min (8 atoms, 1,976 k-points) on 4 vCPUs (AMD EPYC), summing to 3.5 min.", "Together these used 3.1 vCPU-hours.", "These runs were for 5 cuts of its faces together."]}}